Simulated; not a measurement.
{"material": "amorphous SiO₂/largely crystalline HfO₂ with an oxide layer of 75% Dy and 25% Ta", "family": "dipole layers between amorphous silica and largely crystalline hafnia", "design": {"dopant": "Dy", "codopant": "Ta", "share": 25}, "added_cations_1e14_per_cm2": {"Dy": 5.44, "Ta": 1.81}, "method": "Learned potentials made this structure. NEP89 quenched the two films, and PET-MAD relaxed them, and then, with every mass set to 25 u, melted the middle of the stack at 5000 K, held it at 3200 K for 4.5 ps, cooled it to 1400 K in 9 ps and then to 100 K, and relaxed it. r²SCAN in our DFT code at 500 eV (PAW, Γ point, dipole correction) then relaxed it for up to 12 steps, towards 0.12 eV/Å. Atoms tagged 0 stayed where the potentials put them, and those tagged 2 moved as one body. The undoped stacks' and crystalline oxides' values were calculated beforehand in our DFT code, with the same PAW files. A threshold shift is the vacuum step of a blank, which is the same stack with a layer of HfO₂, less this stack's. The learned potential is poor for open 4f shells, so it melted Y in place of Dy, and only the DFT relaxation tells the two apart. There Dy is trivalent, with its 4f electrons held in the core, so their levels are left out of the gap.", "check_against_measurements": "This method missed its check: for six elements, differences between mean shifts were 0.32 V off, where 0.25 was allowed and predicting no change gives 0.44. That supports a large change's direction, and not its size. The other quantities are unchecked. Measured with Dy alone, in other stacks: about −0.25 V from a 1 nm cap, of which an unknown share reached the interface (Van Elshocht et al., Journal of Vacuum Science and Technology B 27, 209, 2009).", "limits": "There is no silicon channel, gate metal or fixed charge, and the layer was put at the interface by hand. The potentials have no explicit long-range electrostatics. PET-MAD's energies favour large dipoles more than r²SCAN's do, so it probably exaggerates differences between layers. The slab's free faces can set its gap. The melt's height is fixed by an assumed volume for each oxide, which the added thickness mostly repeats.", "note": "This is one small glass. Its step scatters from glass to glass by 0.6 to 1.2 V, depending on the layer, so only the mean of many is a prediction. A state's shares are as our DFT code divides it among the atoms, and another division would give other shares.", "caution": "Some of these results are doubtful; see the notes after them.", "zero_of_the_shifts": "The blank only adds HfO₂ to HfO₂, which should shift nothing, yet its vacuum step lies 0.26 ± 0.05 V from that of the stack with no layer, for an unknown cause. So the zero of these shifts is unsure by about that much, and those from the blank were mostly more negative than the measured ones.", "threshold_shift_of_all_cells_V": {"mean": -0.302, "standard_error": 0.072, "cells": 127, "mean_from_the_stack_with_no_layer": -0.039}, "r2SCAN": {"vacuum_step_hafnia_less_silica_eV": -2.26, "slab_gap_eV": 4.122, "highest_filled_state_shares": {"Si": 0.04, "O": 0.95, "Hf": 0.0, "Dy": 0.01, "Ta": 0.0}, "lowest_empty_state_shares": {"Si": 0.0, "O": 0.4, "Hf": 0.51, "Dy": 0.01, "Ta": 0.08}, "threshold_shift_V": 0.752, "largest_force_left_eV_per_angstrom": 0.02, "dopants": {"Dy": {"effective_coordination_number": 5.13, "oxygen_bond_angstrom": 2.246, "share_of_its_oxygens_on_Si": 0.46, "share_of_its_oxygens_on_Hf": 0.54}, "Ta": {"effective_coordination_number": 5.0, "oxygen_bond_angstrom": 1.924, "share_of_its_oxygens_on_Si": 0.64, "share_of_its_oxygens_on_Hf": 0.27}}, "Si_O_Si_bridges": 40, "oxygens_on_one_Si": 16, "O_O_bonds": 0}, "structure_from_the_learned_potentials": {"cell_angstrom": [10.5, 10.5, 30.0], "elements": "Si O O O O O O Si O Si O O Si O Si Si O O O O O O O Si O Si Si Si O Si O O Si O Si O O O Si Si O O O O O O Si Si O O O O O O Si Si O O O O O Si Si O O O O Si O Si O Si O Hf Hf O Hf Hf Hf O O Hf Hf O O Hf Hf O Hf O O O O O O O Hf O Hf Hf O O O Hf O O O O O O Hf O O Hf O O O Hf O O O Hf O O O Hf O Hf O O O O O O O Hf Hf O Hf Hf O O O O Dy O Ta Dy O O O Dy O O O Ta Dy O Dy O O O O O Dy O", "tags": "0001010101010001011001101010100111000001011010011110001100101100101111101222212122212212112121222111122122112211111112222221122111212121122121111111111111111111111111", "positions_angstrom": [[4.192, 7.309, 6.551], [10.113, 2.678, 7.227], [5.676, 0.878, 5.429], [4.319, 5.561, 12.835], [7.445, 2.252, 6.934], [3.002, 7.647, 12.037], [2.158, 2.069, 6.705], [7.152, 8.436, 15.679], [2.629, 6.923, 6.323], [0.184, 0.673, 11.65], [1.363, 6.406, 8.651], [2.279, 5.427, 10.925], [7.486, 5.762, 8.885], [6.693, 7.176, 8.772], [5.198, 10.013, 6.248], [8.203, 0.337, 10.067], [8.448, 8.192, 6.684], [7.621, 5.096, 10.324], [8.444, 6.336, 12.368], [10.499, 6.681, 6.284], [5.989, 3.708, 5.561], [2.519, 2.484, 11.447], [0.595, 7.512, 10.768], [3.377, 1.341, 7.501], [9.8, 8.602, 12.964], [1.363, 6.176, 7.023], [1.825, 7.66, 15.686], [5.959, 2.256, 6.311], [7.511, 9.993, 16.016], [1.162, 3.162, 7.387], [6.44, 9.789, 7.269], [8.749, 3.749, 12.339], [0.977, 6.047, 10.178], [1.247, 9.986, 11.962], [8.837, 1.728, 7.531], [5.156, 6.067, 6.191], [8.263, 9.516, 9.087], [6.666, 4.734, 7.931], [5.213, 7.354, 9.389], [1.0, 5.137, 14.253], [4.788, 8.552, 5.644], [5.003, 10.012, 12.656], [4.67, 6.172, 10.325], [4.737, 2.256, 7.411], [6.732, 0.306, 10.754], [1.644, 3.34, 8.942], [6.424, 5.077, 6.337], [5.997, 9.549, 11.515], [0.382, 1.756, 12.878], [1.745, 3.809, 13.716], [10.139, 4.719, 15.088], [8.926, 6.031, 8.202], [8.643, 1.626, 9.139], [3.774, 10.405, 6.917], [1.974, 2.331, 13.022], [8.823, 5.042, 11.417], [4.245, 7.67, 8.148], [7.83, 5.786, 5.836], [5.3, 8.66, 10.355], [1.404, 4.589, 6.7], [2.843, 1.333, 13.893], [8.422, 7.847, 12.941], [8.938, 6.659, 6.691], [8.978, 0.225, 6.919], [0.591, 1.327, 10.238], [2.813, 1.052, 8.998], [10.211, 5.113, 10.575], [1.976, 2.091, 9.956], [9.151, 0.254, 11.398], [3.579, 6.172, 11.56], [7.147, 8.569, 12.256], [8.029, 9.513, 7.477], [0.857, 6.937, 20.568], [9.586, 1.542, 24.145], [4.338, 9.376, 23.044], [0.84, 7.937, 24.568], [6.087, 1.541, 24.145], [0.852, 3.137, 19.371], [9.586, 6.792, 24.144], [4.431, 9.655, 20.885], [2.588, 8.259, 22.751], [7.836, 9.379, 23.047], [2.588, 6.789, 24.141], [4.275, 4.402, 20.846], [0.834, 5.496, 24.51], [0.837, 4.125, 23.042], [9.624, 5.888, 20.472], [7.832, 5.498, 24.517], [2.559, 0.546, 20.421], [0.806, 1.699, 20.764], [7.838, 2.691, 24.571], [4.297, 6.976, 20.801], [6.088, 3.011, 22.755], [6.182, 9.924, 18.641], [7.838, 7.94, 24.571], [4.336, 7.937, 24.57], [7.836, 4.128, 23.045], [2.519, 4.52, 18.875], [7.82, 8.368, 19.106], [6.167, 0.56, 20.43], [5.319, 5.768, 16.072], [2.587, 3.009, 22.75], [4.335, 2.688, 24.569], [4.279, 8.415, 19.296], [7.832, 0.249, 24.519], [9.575, 0.29, 22.56], [4.46, 1.645, 20.45], [5.957, 7.336, 18.958], [0.84, 2.687, 24.569], [2.583, 0.285, 22.559], [2.572, 5.834, 20.486], [7.746, 9.641, 20.857], [9.41, 9.74, 18.877], [4.244, 3.19, 19.117], [0.817, 9.725, 20.841], [1.832, 8.602, 14.364], [3.226, 7.928, 16.396], [0.838, 9.375, 23.043], [9.586, 8.263, 22.756], [6.082, 0.288, 22.559], [0.834, 0.246, 24.512], [4.337, 4.126, 23.042], [2.584, 5.534, 22.558], [7.796, 1.722, 20.542], [6.949, 2.125, 15.797], [6.087, 6.789, 24.144], [6.081, 5.538, 22.558], [6.043, 5.868, 20.448], [6.02, 4.502, 18.928], [9.649, 2.067, 18.871], [4.338, 0.246, 24.515], [8.031, 7.573, 14.544], [6.088, 8.262, 22.756], [2.706, 9.726, 18.927], [9.575, 5.538, 22.558], [8.002, 3.316, 19.125], [9.576, 0.534, 20.405], [9.587, 3.013, 22.756], [2.587, 1.54, 24.142], [6.187, 4.019, 16.486], [4.337, 5.495, 24.514], [0.872, 4.406, 20.949], [9.454, 7.13, 18.796], [7.918, 4.429, 20.815], [8.634, 3.218, 14.322], [2.819, 7.067, 18.805], [6.32, 0.703, 16.903], [5.884, 6.268, 14.035], [9.848, 4.604, 18.889], [7.815, 6.955, 20.633], [0.521, 7.663, 16.651], [0.828, 8.458, 18.902], [5.684, 8.338, 15.044], [1.956, 5.948, 15.379], [6.296, 2.035, 18.413], [1.159, 8.146, 12.449], [3.437, 5.718, 17.051], [4.303, 3.561, 17.116], [9.303, 6.084, 16.855], [2.5, 2.012, 18.927], [7.695, 7.668, 17.015], [8.015, 4.26, 17.237], [4.698, 0.401, 16.253], [0.742, 6.314, 13.211], [3.838, 9.946, 14.393], [6.992, 4.482, 14.633]]}, "structure_after_r2SCAN": {"cell_angstrom": [10.5, 10.5, 30.0], "elements": "Si O O O O O O Si O Si O O Si O Si Si O O O O O O O Si O Si Si Si O Si O O Si O Si O O O Si Si O O O O O O Si Si O O O O O O Si Si O O O O O Si Si O O O O Si O Si O Si O Hf Hf O Hf Hf Hf O O Hf Hf O O Hf Hf O Hf O O O O O O O Hf O Hf Hf O O O Hf O O O O O O Hf O O Hf O O O Hf O O O Hf O O O Hf O Hf O O O O O O O Hf Hf O Hf Hf O O O O Dy O Ta Dy O O O Dy O O O Ta Dy O Dy O O O O O Dy O", "tags": "0001010101010001011001101010100111000001011010011110001100101100101111101222212122212212112121222111122122112211111112222221122111212121122121111111111111111111111111", "positions_angstrom": [[4.192, 7.309, 6.551], [10.113, 2.678, 7.227], [5.676, 0.878, 5.429], [4.308, 5.618, 12.833], [7.445, 2.252, 6.934], [3.014, 7.657, 11.878], [2.158, 2.069, 6.705], [7.298, 8.433, 15.578], [2.629, 6.923, 6.323], [0.205, 0.685, 11.606], [1.363, 6.406, 8.651], [2.29, 5.385, 10.902], [7.486, 5.762, 8.885], [6.693, 7.176, 8.772], [5.198, 10.013, 6.248], [8.212, 0.336, 10.062], [8.448, 8.192, 6.684], [7.614, 5.087, 10.322], [8.55, 6.279, 12.329], [10.499, 6.681, 6.284], [5.989, 3.708, 5.561], [2.569, 2.439, 11.428], [0.534, 7.448, 10.73], [3.377, 1.341, 7.501], [9.852, 8.616, 12.881], [1.363, 6.176, 7.023], [1.934, 7.651, 15.511], [5.959, 2.256, 6.311], [7.672, 9.996, 15.887], [1.162, 3.162, 7.387], [6.44, 9.789, 7.269], [8.805, 3.672, 12.255], [0.979, 5.992, 10.154], [1.288, 9.998, 11.828], [8.837, 1.728, 7.531], [5.156, 6.067, 6.191], [8.263, 9.516, 9.087], [6.666, 4.734, 7.931], [5.213, 7.354, 9.389], [1.12, 5.126, 14.15], [4.788, 8.552, 5.644], [5.068, 9.946, 12.675], [4.691, 6.144, 10.301], [4.737, 2.256, 7.411], [6.758, 0.285, 10.781], [1.644, 3.34, 8.942], [6.424, 5.077, 6.337], [6.035, 9.507, 11.505], [0.437, 1.724, 12.871], [1.848, 3.779, 13.654], [10.272, 4.71, 14.998], [8.926, 6.031, 8.202], [8.643, 1.626, 9.139], [3.774, 10.405, 6.917], [2.04, 2.279, 12.996], [8.857, 4.98, 11.358], [4.245, 7.67, 8.148], [7.83, 5.786, 5.836], [5.298, 8.655, 10.352], [1.404, 4.589, 6.7], [2.893, 1.283, 13.884], [8.51, 7.807, 12.85], [8.938, 6.659, 6.691], [8.978, 0.225, 6.919], [0.573, 1.389, 10.215], [2.813, 1.052, 8.998], [10.232, 5.025, 10.505], [1.987, 2.094, 9.942], [9.178, 0.249, 11.377], [3.585, 6.158, 11.513], [7.179, 8.464, 12.194], [8.029, 9.513, 7.477], [1.091, 7.011, 20.367], [9.82, 1.639, 23.958], [4.572, 9.472, 22.856], [1.073, 8.034, 24.381], [6.321, 1.637, 23.958], [1.074, 3.2, 19.185], [9.82, 6.888, 23.956], [4.659, 9.74, 20.718], [2.822, 8.356, 22.564], [8.07, 9.475, 22.86], [2.821, 6.885, 23.954], [4.507, 4.481, 20.662], [1.067, 5.593, 24.323], [1.071, 4.222, 22.855], [9.852, 5.947, 20.283], [8.066, 5.595, 24.33], [2.788, 0.613, 20.231], [1.032, 1.778, 20.583], [8.072, 2.788, 24.384], [4.519, 7.055, 20.647], [6.321, 3.108, 22.568], [6.371, 9.95, 18.493], [8.072, 8.037, 24.384], [4.57, 8.034, 24.382], [8.069, 4.225, 22.858], [2.742, 4.584, 18.697], [8.046, 8.415, 18.961], [6.399, 0.64, 20.245], [5.509, 5.826, 15.926], [2.821, 3.105, 22.563], [4.569, 2.784, 24.382], [4.523, 8.485, 19.146], [8.066, 0.346, 24.332], [9.809, 0.386, 22.373], [4.684, 1.719, 20.282], [6.18, 7.374, 18.81], [1.073, 2.784, 24.382], [2.816, 0.381, 22.372], [2.802, 5.915, 20.297], [7.977, 9.72, 20.68], [9.637, 9.792, 18.701], [4.461, 3.248, 18.946], [1.048, 9.8, 20.65], [1.879, 8.62, 14.223], [3.351, 7.983, 16.167], [1.071, 9.472, 22.856], [9.819, 8.36, 22.568], [6.316, 0.385, 22.372], [1.067, 0.343, 24.325], [4.571, 4.223, 22.855], [2.817, 5.631, 22.371], [8.038, 1.792, 20.373], [7.09, 2.141, 15.633], [6.321, 6.886, 23.957], [6.315, 5.634, 22.37], [6.265, 5.921, 20.263], [6.239, 4.546, 18.735], [9.88, 2.119, 18.684], [4.571, 0.343, 24.328], [8.161, 7.542, 14.465], [6.322, 8.359, 22.569], [2.942, 9.783, 18.754], [9.808, 5.635, 22.371], [8.226, 3.356, 18.94], [9.81, 0.598, 20.213], [9.82, 3.11, 22.568], [2.821, 1.636, 23.955], [6.361, 4.066, 16.302], [4.57, 5.592, 24.327], [1.089, 4.484, 20.757], [9.668, 7.186, 18.643], [8.142, 4.494, 20.621], [8.773, 3.2, 14.248], [3.071, 7.134, 18.617], [6.494, 0.725, 16.755], [6.013, 6.304, 13.86], [10.056, 4.664, 18.684], [8.038, 7.016, 20.484], [0.669, 7.663, 16.515], [1.054, 8.506, 18.708], [5.825, 8.337, 14.973], [2.095, 5.939, 15.265], [6.517, 2.046, 18.283], [1.202, 8.168, 12.326], [3.627, 5.772, 16.879], [4.497, 3.598, 16.945], [9.466, 6.1, 16.709], [2.723, 2.072, 18.751], [7.876, 7.69, 16.91], [8.217, 4.238, 17.031], [4.85, 0.41, 16.178], [0.836, 6.313, 13.136], [3.906, 9.902, 14.403], [7.123, 4.513, 14.462]]}, "notes_on_the_results": {"known_limit": "Where our DFT code holds a lanthanide's 4f shell in the core, it uses pslibrary's PAW files with an added f projector. That projector was set by agreement with VASP, so a repeat in VASP isn't wholly independent. "}, "run_times": ["melt and quench of 2 cells with the learned potential PET-MAD, 64 runs (166 atoms): 2,088 to 6,981 s each on 4 vCPUs (AMD EPYC, Intel Xeon).", "r²SCAN relaxation in our DFT code, 127 runs (166 atoms): 126 to 1,321 s each on 16 vCPUs (AMD EPYC, Intel Xeon).", "HSE06 single point in our DFT code, 4 runs (166 atoms): 553 to 970 s each on 16 vCPUs (AMD EPYC, Intel Xeon)."]}